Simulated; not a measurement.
{"material": "amorphous Al₈₀La₂₀ oxide", "nominal_atomic_percent": {"Al": 32.0, "La": 8.0, "O": 60.0}, "how_its_cells_were_made": "The learned potential PET-MAD-S 1.6 cooled 6 melts of about 100 atoms (starting temperature 3300 to 3700 K) at 72 to 81 K/ps, with its pressure corrected to DFT's, to 45% of their starting temperature, and then to 300 K in a few ps. VASP, in r²SCAN+rVV10 without spin, then relaxed each glass's atoms and volume at 0 K. Springs kept the hot anions from pairing. So fast a quench leaves more disorder than a real glass has, and the composition may really crystallise or unmix.", "cell": "Number 1 of 6. One cell's values scatter about the glass's.", "atoms_in_the_cell": {"Al": 32, "La": 8, "O": 60}, "structure": {"method": "A learned potential's quench, last relaxed in r²SCAN+rVV10 by our DFT code.", "cubic_cell_side_angstrom": 10.671, "positions_angstrom": {"Al": [[8.3, 5.09, 0.03], [8.94, 6.97, 2.43], [9.14, 1.27, 1.81], [10.55, 4.69, 8.85], [5.79, 2.14, 7.78], [8.41, 3.98, 3.06], [10.31, 0.43, 9.39], [10.04, 4.61, 5.86], [1.5, 7.07, 10.05], [6.49, 2.61, 0.28], [8.73, 1.85, 6.93], [1.78, 5.69, 5.2], [7.73, 9.42, 2.6], [5.1, 7.82, 1.63], [0.42, 8.03, 5.44], [3.89, 8.34, 5.04], [5.38, 2.53, 3.1], [4.18, 6.41, 6.89], [5.55, 9.35, 7.37], [9.61, 10.38, 4.76], [3.84, 2.45, 5.37], [5.14, 10.15, 2.73], [6.51, 0.34, 5.31], [1.7, 10.58, 4.29], [7.54, 8.04, 5.23], [4.18, 5.47, 3.66], [4.04, 8.48, 9.97], [10.06, 9.22, 0.42], [6.43, 6.92, 9.05], [0.96, 2.38, 5.55], [2.68, 1.47, 2.54], [2.78, 3.68, 7.69]], "La": [[1.9, 7.98, 2.47], [7.23, 10.4, 9.79], [6.72, 4.61, 5.81], [2.31, 9.79, 7.51], [9.31, 7.43, 7.81], [3.22, 1.46, 10.23], [4.38, 4.96, 0.07], [0.76, 4.49, 1.83]], "O": [[2.45, 5.62, 3.48], [3.7, 8.76, 0.97], [7.29, 2.82, 7.17], [6.79, 8.53, 8.36], [5.89, 0.46, 7.14], [4.39, 1.0, 2.33], [10.03, 2.78, 6.27], [4.91, 6.16, 2.2], [9.41, 4.97, 7.51], [8.28, 0.68, 5.64], [8.35, 5.39, 1.85], [7.71, 7.8, 3.48], [10.06, 0.38, 0.54], [9.61, 2.84, 2.42], [5.32, 5.91, 8.12], [0.4, 0.69, 5.25], [10.61, 6.62, 2.63], [7.98, 6.51, 9.72], [9.52, 9.43, 9.43], [0.12, 6.32, 5.69], [6.88, 4.18, 10.39], [6.26, 9.19, 5.68], [5.86, 1.71, 9.53], [2.77, 7.75, 9.06], [3.08, 9.98, 5.22], [4.72, 6.4, 5.12], [4.46, 8.6, 3.35], [4.37, 3.75, 4.07], [5.35, 7.3, 10.44], [7.48, 6.7, 6.29], [2.24, 2.62, 1.32], [2.44, 2.27, 6.59], [2.21, 5.95, 0.56], [6.23, 9.27, 1.49], [6.63, 10.47, 3.58], [9.86, 4.35, 10.46], [9.0, 1.14, 8.52], [9.14, 8.78, 5.5], [5.15, 3.08, 1.33], [0.28, 6.4, 9.09], [6.92, 3.26, 3.44], [1.24, 3.75, 8.49], [3.7, 3.35, 9.21], [2.25, 7.51, 5.13], [4.69, 3.18, 6.84], [0.5, 9.2, 4.13], [9.07, 10.62, 3.02], [4.56, 9.85, 9.01], [7.58, 1.39, 0.95], [0.94, 4.09, 4.99], [0.53, 8.73, 7.05], [8.79, 4.72, 4.59], [4.23, 8.22, 6.85], [1.92, 10.59, 2.53], [8.82, 8.49, 1.4], [0.87, 8.38, 0.39], [1.35, 0.51, 9.15], [2.84, 5.27, 6.7], [2.41, 1.84, 4.23], [5.26, 1.52, 4.75]]}}, "density": {"method": "The volume that VASP's r²SCAN+rVV10 gave after the learned potential's quench.", "known_error": "It was 4% from the measured density (root mean square) in 45 oxide glasses and dense films.", "g_per_cm3": 4.01}, "thermal_conductivity": {"method": "Calculated by the harmonic theory of Allen and Feldman, in r²SCAN+rVV10 without spin, by our plane-wave PAW DFT code. That relaxed the cell's atoms again at its volume, to 0.003 eV/Å, and found its force constants by perturbation theory, at 500 eV and Γ. They were interpolated to 4×4×4 wavevectors, with the long-ranged forces of the Born charges. A mode's diffusivity sums its couplings to the others by the heat flux, and we gave that sum's delta function a Gaussian's standard deviation of 1.4 meV, which is four spacings of the lower half of the modes. The modes have Bose–Einstein statistics, and the structure is frozen at every temperature. Anharmonicity, the long free paths of sound waves, any electrons' heat and a film's interfaces are left out.", "known_error": "It usually reads low, and it failed its check on films. For about 55 bulk oxide glasses at room temperature, it gave a median 0.8 of the measured value, and 0.65 to 1.1 for eight in ten. About a quarter of those were measured as diffusivities, which we multiplied by our own heat capacities. For 19 oxide and nitride films the median was 0.8 too, but that range was 0.5 to 1.6, and it predicted the changes between one laboratory's films no better than assuming none. In–Zn and In–Ga–Zn oxides read 0.45 to 0.75, and no oxide of Hf or Zr could be checked. Other temperatures are nearly unchecked, and the cold values can be much lower still, as Si₃N₄'s was at 100 K.", "at_300_k_w_per_m_k": 1.04, "along_x_y_and_z_at_300_k_w_per_m_k": [1.04, 1.06, 1.04], "by_temperature_w_per_m_k": {"100 K": 0.423, "150 K": 0.647, "200 K": 0.821, "250 K": 0.949, "300 K": 1.04, "400 K": 1.17, "500 K": 1.24, "600 K": 1.28}}, "dielectric_response": {"method": "Perturbation theory in r²SCAN+rVV10 by our DFT code, on a shifted 2×2×2 mesh, with the ions' part from the harmonic modes at Γ. One soft mode can dominate that part in a cell.", "known_error": "These weren't themselves checked against measurements. In 356 oxide cells both constants were a median 2% above those of a method in VASP, whose static constant erred by about 25% against measured oxides. That one was 1.6 to 1.8 times too high for five of nine films with much La or Zr, and only 0.4 to 0.6 of the four highest measured constants, those of Nb₂O₅, SrTa₂O₆, LaLuO₃ and a bismuth borate.", "electronic_dielectric_constant": 3.14, "static_dielectric_constant": 12.6, "mean_born_charges_e": {"Al": 2.72, "La": 3.98, "O": -1.98}}, "run_times": ["r²SCAN+rVV10 relaxation, perturbation theory with a field and Allen–Feldman sums in our DFT code (100 atoms): 427 s on 16 vCPUs (AMD EPYC)."]}